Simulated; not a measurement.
{"material": "ZrB₂ on InAlAs₂(001)", "family": "semiconductors under one contact", "design": {"semiconductor": "InAlAs2", "face": "(001)", "contact": "ZrB2"}, "name": "ZrB₂ on InAlAs₂(001)", "semiconductor": "InAlAs2", "semiconductor_face": "(001)", "contact": "ZrB2", "contact_structure": "AlB₂ type", "contact_space_group": "P6/mmm", "spin": "none, so any magnetic order is left out", "terminating_element": null, "segregated_element": null, "method": "Periodic cells of alternating semiconductor and contact, each with two interfaces and its own orientation of the contact, which takes the strain. The learned potential PET-MAD chose each cell's endings and arrangement. Our DFT code then relaxed all but the semiconductor's middle in r²SCAN (PAW, 480 eV). A barrier joins r²SCAN's Fermi level to the bulk's HSE06 band edges through the electrostatic potential in that middle, with spin–orbit coupling in the valence edge. It and the interface energy are means of the cell's two interfaces. The interface energy is against the bulk semiconductor and the strained contact, whose strain energy is the learned potential's, at the chemical potentials given, which are in the middle of any range that is left free, and against the pure element for any added atoms. That with no reservoir has each cell at the potentials that favour it least, of those that the two crystals allow with the difference between the two mixed elements held as given. A relaxation has settled once its forces are under 0.12 eV/Å and the next step promises under 0.03 eV, or once they are under 0.35 eV/Å and two steps have gained under 0.03 eV.", "check_against_measurements": {"summary": "The calculated electron barriers were compared with 84 published values, for cleanly laid metals and a few silicides on 16 semiconductors, and their difference between two semiconductors under one contact was 0.42 eV off (root mean square), or 0.38 eV without two partly finished cases. Diamond, SiC, GaN and ZnO were then set aside, as their barriers had been 0.6 to 1.2 eV off in separate checks of changing the contact, and on the other eleven it was 0.30 eV off, against 0.58 eV for predicting none, with barriers that were 0.16 eV too low on average, and nearly 0.4 eV on ZnS, ZnTe and CdTe. The difference between two contacts on one III–V crystal was worse than predicting none, and so was that between two nitrides or other such compounds on Si or Ge. On Ge, counting a later comparison, six of the seven contacts that were calculated under 0.35 eV measure 0.49 to 0.60. The ordered alloys, InAs, GaSb, AlSb, AlP, BP, BAs, BeTe, CdSe, the polar faces of CdS, compound contacts on any of these but Si and Ge, hole barriers, interface energies and the effect of changing the face are unchecked.", "properties": {"electron barrier": {"bar": "missed, with an error in a change of 0.42 eV, against a bar of 0.40 and 1.50 for predicting no change, once two partly finished cases are counted", "least_change_taken_as_resolved": "0.45 eV"}}, "failed": {"a barrier's change between two contacts on one III–V crystal": "an error in a change of 0.22 eV, against a bar of 0.40 and 0.17 for predicting no change", "a barrier's change between two nitrides or other such compounds on Si or Ge": "an error in a change of 0.36 eV, against a bar of 0.40 and 0.26 for predicting no change"}}, "notes": ["arsenic's chemical potential is against its layers as r²SCAN relaxed them, which lie much further apart than in grey arsenic", "every interface is clean and at 0 K; the search lets the outer 3 to 4 Å of each crystal mix, which for a reactive metal can take up most or all of the contact, as that may be only 11 Å thick", "the search is short and can miss the lowest arrangement, and the barriers have no image lowering or band bending", "the k-mesh is shifted to leave out the zone's centre, so states at a band's very edge aren't sampled; a negative barrier means that the Fermi level lies in the band, and its size is rough", "VASP supplied the band edges' small steps from the k-mesh to the true extrema, and the spin–orbit shift", "the two mixed elements' chemical potentials differ as the energies of formation of InAs and AlAs do, or as nearly as the contact allows", "InAlAs₂ is an ordered crystal, which stands for the alloy with equal parts"], "caution": "Some of these results are doubtful; see the notes after them.", "electron_barrier_eV": 0.46, "hole_barrier_eV": 0.9, "hse06_band_gap_eV": 1.36, "interface_energy_J_per_m2": 1.99, "interface_energy_with_no_reservoir_J_per_m2": 3.2, "values_are": "means over the cells", "cells_without_a_result": 0, "barrier_standard_error_eV": 0.08, "barrier_standard_error_is": "from the 0.14 eV by which such a contact's cells usually scatter", "chemical_potentials_against_the_elements_eV": {"In": -0.37, "Al": -0.85, "As": -0.37, "Zr": -1.6, "B": -0.8}, "cells": [{"contact_face": "(10-10)", "contact_strains_percent": [5.8, -3.2], "area_angstrom2": 103.6, "formula": "Al24As57B90In24Zr54", "electron_barrier_eV": 0.6, "hole_barrier_eV": 0.76, "interface_energy_J_per_m2": 1.74, "rough_electron_barriers_at_the_semiconductors_upper_and_lower_faces_from_the_field_in_its_middle_eV": [0.5, 0.69], "k_mesh": [4, 2, 1], "largest_force_eV_per_angstrom": 0.103, "relaxation_settled": true, "thickest_mixed_layer_angstrom": 0.0, "contact_atoms": 144, "contact_atoms_over_3.6_angstrom_from_the_semiconductors": 100, "structure_from_the_learned_potential": {"lattice_angstrom": [[4.156, 8.311, 0.0], [-8.311, 8.311, 0.0], [3.072, -2.719, 40.946]], "species": ["Zr", "Zr", "Zr", "Zr", "Zr", "Zr", "Zr", "Zr", "Zr", "B", "B", "B", "B", "B", "B", "B", "B", "B", "B", "B", "B", "B", "B", "B", "B", "B", "B", "Zr", "Zr", "Zr", "Zr", "Zr", "Zr", "Zr", "Zr", "Zr", "As", "As", "As", "As", "As", "As", "As", "In", "In", "In", "In", "In", "In", "As", "As", "As", "As", "As", "As", "Al", "Al", "Al", "Al", "Al", "Al", "As", "As", "As", "As", "As", "As", "In", "In", "In", "In", "In", "In", "As", "As", "As", "As", "As", "As", "Al", "Al", "Al", "Al", "Al", "Al", "As", "As", "As", "As", "As", "As", "In", "In", "In", "In", "In", "In", "As", "As", "As", "As", "As", "As", "Al", "Al", "Al", "Al", "Al", "Al", "As", "As", "As", "As", "As", "As", "In", "In", "In", "In", "In", "In", "As", "As", "As", "As", "As", "As", "Al", "Al", "Al", "Al", "Al", "Al", "As", "As", "As", "As", "As", "As", "As", "As", "Zr", "Zr", "Zr", "Zr", "Zr", "Zr", "Zr", "Zr", "Zr", "B", "B", "B", "B", "B", "B", "B", "B", "B", "B", "B", "B", "B", "B", "B", "B", "B", "B", "Zr", "Zr", "Zr", "Zr", "Zr", "Zr", "Zr", "Zr", "Zr", "B", "B", "B", "B", "B", "B", "B", "B", "B", "B", "B", "B", "B", "B", "B", "B", "B", "B", "Zr", "Zr", "Zr", "Zr", "Zr", "Zr", "Zr", "Zr", "Zr", "B", "B", "B", "B", "B", "B", "B", "B", "B", "B", "B", "B", "B", "B", "B", "B", "B", "B", "Zr", "Zr", "Zr", "Zr", "Zr", "Zr", "Zr", "Zr", "Zr", "B", "B", "B", "B", "B", "B", "B", "B", "B", "B", "B", "B", "B", "B", "B", "B", "B", "B"], "cartesian_positions_angstrom": [[-5.108, 6.945, -16.158], [-3.726, 9.71, -16.165], [1.357, 3.249, -16.144], [-1.886, 5.1, -16.136], [-2.339, 12.482, -16.14], [0.886, 10.642, -16.128], [-0.031, 0.48, -16.123], [2.74, 6.017, -16.125], [-0.499, 7.867, -16.119], [-6.029, 9.259, -15.238], [-2.81, 7.399, -15.225], [-4.648, 12.005, -15.235], [-4.191, 4.646, -15.219], [-0.956, 2.787, -15.206], [-3.259, 14.786, -15.211], [-1.427, 10.18, -15.213], [0.429, 5.556, -15.199], [1.814, 8.328, -15.179], [-5.329, 10.626, -14.386], [-2.122, 8.797, -14.382], [-6.716, 7.863, -14.371], [-0.259, 4.167, -14.364], [-3.942, 13.387, -14.37], [-3.51, 6.029, -14.357], [-0.745, 11.566, -14.37], [2.508, 9.724, -14.341], [1.125, 6.93, -14.334], [-4.422, 8.338, -13.501], [-3.068, 11.08, -13.465], [-1.617, 13.897, -13.422], [0.735, 1.874, -13.421], [0.147, 9.275, -13.411], [-1.262, 6.477, -13.394], [-2.599, 3.74, -13.401], [3.486, 7.365, -13.396], [2.064, 4.584, -13.377], [-0.277, 4.165, -12.212], [-3.928, 13.286, -12.191], [2.526, 9.649, -12.139], [1.091, 6.996, -12.135], [-0.748, 11.711, -12.13], [-6.644, 7.994, -12.107], [-2.229, 8.66, -12.069], [-6.283, 10.806, -10.546], [-2.117, 5.935, -10.39], [-2.002, 14.289, -10.198], [-2.017, 10.448, -10.007], [2.068, 5.462, -9.972], [-2.059, 2.948, -9.896], [-4.274, 10.433, -8.73], [-4.091, 6.243, -8.605], [0.122, 2.128, -8.651], [-0.09, 6.19, -8.617], [-4.114, 14.57, -8.628], [0.059, 10.352, -8.492], [-0.01, 12.491, -7.2], [-4.174, 8.349, -7.305], [-4.146, 12.487, -7.269], [0.007, 0.05, -7.305], [0.02, 4.152, -7.227], [0.009, 8.23, -7.23], [-2.093, 12.466, -5.896], [-6.234, 8.318, -5.929], [-6.21, 12.475, -5.899], [2.101, 8.305, -5.918], [-2.068, 4.147, -5.892], [-2.099, 8.316, -5.924], [-2.078, 10.389, -4.298], [-6.233, 6.233, -4.298], [-6.233, 10.389, -4.298], [2.078, 6.233, -4.298], [2.078, 10.389, -4.298], [-2.078, 6.233, -4.298], [0.0, 10.389, -2.695], [-4.156, 6.233, -2.695], [-4.156, 10.389, -2.695], [-4.156, 14.545, -2.695], [0.0, 2.078, -2.695], [0.0, 6.233, -2.695], [0.0, 12.467, -1.348], [-4.156, 8.311, -1.348], [-4.156, 12.467, -1.348], [0.0, 0.0, -1.348], [0.0, 4.156, -1.348], [0.0, 8.311, -1.348], [-2.078, 12.467, 0.0], [-6.233, 8.311, 0.0], [-6.233, 12.467, 0.0], [2.078, 8.311, 0.0], [-2.078, 4.156, 0.0], [-2.078, 8.311, 0.0], [-2.078, 10.389, 1.603], [-6.233, 6.233, 1.603], [-6.233, 10.389, 1.603], [2.078, 6.233, 1.603], [2.078, 10.389, 1.603], [-2.078, 6.233, 1.603], [0.0, 10.389, 3.206], [-4.156, 6.233, 3.206], [-4.156, 10.389, 3.206], [-4.156, 14.545, 3.206], [0.0, 2.078, 3.206], [0.0, 6.233, 3.206], [0.0, 12.467, 4.554], [-4.156, 8.311, 4.554], [-4.156, 12.467, 4.554], [0.0, 0.0, 4.554], [0.0, 4.156, 4.554], [0.0, 8.311, 4.554], [-2.096, 12.418, 5.93], [-6.25, 8.344, 5.899], [-6.217, 12.445, 5.936], [2.087, 8.323, 5.867], [-2.079, 4.118, 5.939], [-2.07, 8.325, 5.884], [-2.249, 14.554, 7.438], [2.187, 6.27, 7.457], [-2.066, 6.253, 7.469], [2.071, 10.325, 7.544], [-2.054, 10.334, 7.569], [-6.198, 10.374, 7.581], [-4.275, 6.244, 8.888], [0.102, 6.31, 8.973], [-0.018, 2.036, 9.168], [-4.104, 10.347, 9.222], [0.036, 10.291, 9.241], [-4.194, 14.638, 9.248], [0.058, 4.252, 10.273], [-0.063, 12.538, 10.278], [-4.341, 8.165, 10.418], [-4.148, 12.494, 10.531], [-0.127, 8.168, 10.594], [-8.207, 8.395, 10.741], [-2.098, 4.803, 11.417], [-2.27, 7.278, 11.586], [-6.302, 12.173, 11.672], [-1.991, 12.875, 11.692], [-6.122, 8.343, 12.284], [1.612, 7.341, 12.567], [-1.547, 9.628, 12.676], [-1.08, 1.992, 12.681], [-7.004, 10.676, 13.878], [-4.315, 16.244, 13.885], [-5.315, 6.065, 13.893], [-3.858, 8.786, 13.901], [-0.766, 7.002, 13.918], [2.549, 5.155, 13.937], [0.758, 9.745, 13.975], [-2.512, 11.665, 14.004], [-2.047, 4.212, 14.01], [1.634, 7.456, 14.869], [-1.076, 1.915, 14.884], [-3.431, 13.936, 14.889], [-1.578, 9.311, 14.894], [-4.782, 11.145, 14.901], [0.256, 4.695, 14.905], [-0.189, 12.076, 14.919], [-2.991, 6.515, 14.923], [-6.176, 8.376, 14.955], [2.364, 8.832, 15.725], [-6.886, 6.994, 15.737], [0.948, 6.065, 15.735], [-5.475, 9.762, 15.744], [-2.289, 7.907, 15.747], [-0.388, 3.303, 15.75], [-4.118, 12.546, 15.761], [-3.673, 5.148, 15.771], [-0.878, 10.699, 15.771], [-7.79, 9.3, 16.653], [3.275, 6.53, 16.655], [-4.583, 7.455, 16.666], [0.036, 8.378, 16.666], [-3.194, 10.232, 16.673], [-6.413, 12.071, 16.674], [-2.726, 2.839, 16.686], [-1.812, 13.014, 16.692], [-1.353, 5.615, 16.694], [-2.273, 7.923, 17.592], [-0.884, 10.69, 17.596], [-4.117, 12.541, 17.602], [0.964, 6.075, 17.581], [-3.66, 5.149, 17.61], [-6.889, 6.996, 17.597], [2.358, 8.835, 17.57], [-5.494, 9.767, 17.598], [-0.411, 3.294, 17.587], [-1.578, 9.305, 18.487], [-0.194, 12.074, 18.494], [-3.428, 13.925, 18.491], [1.66, 7.455, 18.474], [-2.967, 6.536, 18.49], [-6.194, 8.381, 18.486], [-1.106, 1.91, 18.476], [-4.806, 11.152, 18.491], [0.276, 4.684, 18.48], [-2.502, 11.616, 19.398], [-5.276, 6.077, 19.396], [3.966, 7.919, 19.384], [0.737, 9.764, 19.385], [-3.887, 8.847, 19.391], [1.199, 2.375, 19.388], [-2.036, 4.223, 19.389], [2.58, 5.151, 19.39], [-0.651, 6.998, 19.384], [-1.577, 9.305, 20.294], [-0.193, 12.074, 20.297], [-3.426, 13.923, 20.302], [1.66, 7.456, 20.288], [-2.964, 6.536, 20.295], [-6.195, 8.381, 20.298], [-1.11, 1.911, 20.288], [-4.809, 11.152, 20.301], [0.275, 4.684, 20.29], [-0.885, 10.69, 21.197], [-3.658, 5.148, 21.196], [-6.89, 6.995, 21.204], [2.351, 8.839, 21.192], [-2.272, 7.92, 21.193], [-5.503, 9.766, 21.202], [-0.419, 3.297, 21.191], [-4.118, 12.538, 21.205], [0.967, 6.07, 21.191], [-1.811, 13.001, 22.107], [-4.582, 7.458, 22.1], [0.502, 0.992, 22.101], [-2.73, 2.838, 22.093], [-3.195, 10.231, 22.103], [1.889, 3.763, 22.102], [-1.344, 5.609, 22.09], [3.273, 6.533, 22.104], [0.042, 8.38, 22.09], [-0.885, 10.689, 23.003], [-3.659, 5.147, 23.0], [-6.889, 6.994, 23.017], [2.35, 8.84, 23.001], [-2.271, 7.919, 22.994], [-5.503, 9.766, 23.013], [-0.42, 3.297, 22.997], [-4.118, 12.537, 23.018], [0.968, 6.068, 22.999], [-0.192, 12.073, 23.903], [-2.968, 6.532, 23.886], [-6.196, 8.377, 23.912], [-1.116, 1.913, 23.893], [-1.577, 9.305, 23.889], [-4.81, 11.152, 23.915], [0.274, 4.684, 23.888], [-3.425, 13.92, 23.923], [1.656, 7.455, 23.896]]}, "structure_relaxed_in_r2scan": {"lattice_angstrom": [[4.156, 8.311, 0.0], [-8.311, 8.311, 0.0], [3.041, -2.715, 41.033]], "species": ["Zr", "Zr", "Zr", "Zr", "Zr", "Zr", "Zr", "Zr", "Zr", "B", "B", "B", "B", "B", "B", "B", "B", "B", "B", "B", "B", "B", "B", "B", "B", "B", "B", "Zr", "Zr", "Zr", "Zr", "Zr", "Zr", "Zr", "Zr", "Zr", "As", "As", "As", "As", "As", "As", "As", "In", "In", "In", "In", "In", "In", "As", "As", "As", "As", "As", "As", "Al", "Al", "Al", "Al", "Al", "Al", "As", "As", "As", "As", "As", "As", "In", "In", "In", "In", "In", "In", "As", "As", "As", "As", "As", "As", "Al", "Al", "Al", "Al", "Al", "Al", "As", "As", "As", "As", "As", "As", "In", "In", "In", "In", "In", "In", "As", "As", "As", "As", "As", "As", "Al", "Al", "Al", "Al", "Al", "Al", "As", "As", "As", "As", "As", "As", "In", "In", "In", "In", "In", "In", "As", "As", "As", "As", "As", "As", "Al", "Al", "Al", "Al", "Al", "Al", "As", "As", "As", "As", "As", "As", "As", "As", "Zr", "Zr", "Zr", "Zr", "Zr", "Zr", "Zr", "Zr", "Zr", "B", "B", "B", "B", "B", "B", "B", "B", "B", "B", "B", "B", "B", "B", "B", "B", "B", "B", "Zr", "Zr", "Zr", "Zr", "Zr", "Zr", "Zr", "Zr", "Zr", "B", "B", "B", "B", "B", "B", "B", "B", "B", "B", "B", "B", "B", "B", "B", "B", "B", "B", "Zr", "Zr", "Zr", "Zr", "Zr", "Zr", "Zr", "Zr", "Zr", "B", "B", "B", "B", "B", "B", "B", "B", "B", "B", "B", "B", "B", "B", "B", "B", "B", "B", "Zr", "Zr", "Zr", "Zr", "Zr", "Zr", "Zr", "Zr", "Zr", "B", "B", "B", "B", "B", "B", "B", "B", "B", "B", "B", "B", "B", "B", "B", "B", "B", "B"], "cartesian_positions_angstrom": [[-5.089, 6.939, -16.18], [-3.706, 9.711, -16.191], [1.381, 3.237, -16.167], [-1.869, 5.101, -16.148], [-2.317, 12.48, -16.154], [0.901, 10.648, -16.144], [-0.01, 0.468, -16.138], [2.769, 6.005, -16.142], [-0.479, 7.869, -16.14], [-6.006, 9.242, -15.273], [-2.795, 7.409, -15.265], [-4.622, 12.0, -15.269], [-4.166, 4.641, -15.248], [-0.939, 2.787, -15.218], [-3.234, 14.776, -15.242], [-1.408, 10.184, -15.251], [0.449, 5.555, -15.219], [1.833, 8.326, -15.191], [-5.308, 10.614, -14.406], [-2.103, 8.796, -14.435], [-6.693, 7.857, -14.41], [-0.24, 4.168, -14.386], [-3.911, 13.378, -14.404], [-3.49, 6.036, -14.384], [-0.723, 11.566, -14.409], [2.528, 9.726, -14.356], [1.142, 6.927, -14.348], [-4.402, 8.341, -13.535], [-3.052, 11.083, -13.472], [-1.579, 13.885, -13.422], [0.8, 1.824, -13.426], [0.138, 9.32, -13.42], [-1.288, 6.528, -13.386], [-2.618, 3.784, -13.372], [3.533, 7.33, -13.397], [2.12, 4.548, -13.422], [-0.222, 4.162, -12.243], [-3.914, 13.265, -12.191], [2.549, 9.646, -12.147], [1.098, 6.988, -12.141], [-0.746, 11.724, -12.096], [-6.59, 7.973, -12.11], [-2.234, 8.705, -12.09], [-6.362, 10.848, -10.519], [-2.126, 5.866, -10.409], [-1.941, 14.195, -10.193], [-2.099, 10.521, -9.971], [2.067, 5.432, -9.935], [-2.122, 2.949, -9.89], [-4.352, 10.416, -8.682], [-4.058, 6.256, -8.578], [0.054, 2.115, -8.613], [-0.103, 6.183, -8.603], [-4.095, 14.562, -8.639], [0.015, 10.343, -8.482], [-0.025, 12.488, -7.197], [-4.179, 8.346, -7.275], [-4.157, 12.488, -7.263], [-0.007, 0.027, -7.294], [-0.003, 4.145, -7.212], [-0.004, 8.221, -7.22], [-2.104, 12.468, -5.887], [-6.248, 8.316, -5.915], [-6.222, 12.474, -5.89], [2.088, 8.302, -5.908], [-2.088, 4.15, -5.877], [-2.101, 8.316, -5.907], [-2.078, 10.389, -4.298], [-6.233, 6.233, -4.298], [-6.233, 10.389, -4.298], [2.078, 6.233, -4.298], [2.078, 10.389, -4.298], [-2.078, 6.233, -4.298], [0.0, 10.389, -2.695], [-4.156, 6.233, -2.695], [-4.156, 10.389, -2.695], [-4.156, 14.545, -2.695], [0.0, 2.078, -2.695], [0.0, 6.233, -2.695], [0.0, 12.467, -1.348], [-4.156, 8.311, -1.348], [-4.156, 12.467, -1.348], [0.0, 0.0, -1.348], [0.0, 4.156, -1.348], [0.0, 8.311, -1.348], [-2.078, 12.467, 0.0], [-6.233, 8.311, 0.0], [-6.233, 12.467, 0.0], [2.078, 8.311, 0.0], [-2.078, 4.156, 0.0], [-2.078, 8.311, 0.0], [-2.078, 10.389, 1.603], [-6.233, 6.233, 1.603], [-6.233, 10.389, 1.603], [2.078, 6.233, 1.603], [2.078, 10.389, 1.603], [-2.078, 6.233, 1.603], [0.0, 10.389, 3.206], [-4.156, 6.233, 3.206], [-4.156, 10.389, 3.206], [-4.156, 14.545, 3.206], [0.0, 2.078, 3.206], [0.0, 6.233, 3.206], [0.0, 12.467, 4.554], [-4.156, 8.311, 4.554], [-4.156, 12.467, 4.554], [0.0, 0.0, 4.554], [0.0, 4.156, 4.554], [0.0, 8.311, 4.554], [-2.086, 12.385, 5.901], [-6.245, 8.356, 5.891], [-6.216, 12.476, 5.915], [2.085, 8.347, 5.854], [-2.072, 4.118, 5.928], [-2.064, 8.313, 5.88], [-2.178, 14.527, 7.371], [2.149, 6.304, 7.434], [-2.031, 6.243, 7.462], [2.066, 10.333, 7.538], [-2.013, 10.316, 7.561], [-6.177, 10.411, 7.54], [-4.239, 6.185, 8.854], [0.108, 6.301, 8.995], [0.003, 2.079, 9.126], [-4.083, 10.344, 9.159], [0.055, 10.272, 9.252], [-4.161, 14.569, 9.133], [0.077, 4.262, 10.35], [-0.076, 12.512, 10.317], [-4.343, 8.155, 10.31], [-4.12, 12.466, 10.499], [-0.14, 8.162, 10.635], [-7.709, 8.328, 10.289], [-2.102, 4.828, 11.419], [-2.282, 7.328, 11.543], [-6.242, 12.16, 11.651], [-2.028, 12.92, 11.674], [-6.109, 8.319, 12.144], [1.601, 7.311, 12.564], [-1.559, 9.684, 12.651], [-1.096, 2.005, 12.72], [-6.982, 10.651, 13.857], [-4.297, 16.233, 13.913], [-5.372, 6.089, 13.905], [-3.912, 8.79, 13.922], [-0.79, 6.983, 13.901], [2.513, 5.154, 13.958], [0.728, 9.773, 13.986], [-2.522, 11.672, 14.021], [-2.059, 4.207, 14.022], [1.608, 7.473, 14.866], [-1.087, 1.925, 14.9], [-3.466, 13.945, 14.888], [-1.601, 9.307, 14.89], [-4.792, 11.143, 14.904], [0.24, 4.696, 14.903], [-0.206, 12.079, 14.912], [-3.031, 6.527, 14.903], [-6.198, 8.38, 14.983], [2.35, 8.839, 15.734], [-6.9, 6.997, 15.778], [0.932, 6.072, 15.752], [-5.503, 9.767, 15.777], [-2.314, 7.914, 15.742], [-0.411, 3.306, 15.771], [-4.139, 12.546, 15.77], [-3.689, 5.15, 15.772], [-0.907, 10.695, 15.776], [-7.804, 9.3, 16.666], [3.263, 6.532, 16.665], [-4.594, 7.453, 16.684], [0.014, 8.379, 16.663], [-3.214, 10.23, 16.678], [-6.43, 12.067, 16.683], [-2.745, 2.842, 16.69], [-1.834, 13.02, 16.699], [-1.376, 5.622, 16.688], [-2.285, 7.925, 17.601], [-0.903, 10.686, 17.607], [-4.135, 12.54, 17.615], [0.954, 6.077, 17.596], [-3.678, 5.151, 17.618], [-6.909, 6.997, 17.62], [2.341, 8.836, 17.583], [-5.512, 9.77, 17.622], [-0.428, 3.294, 17.601], [-1.592, 9.303, 18.506], [-0.21, 12.076, 18.51], [-3.442, 13.926, 18.517], [1.646, 7.456, 18.493], [-2.981, 6.537, 18.507], [-6.208, 8.381, 18.517], [-1.122, 1.911, 18.496], [-4.826, 11.154, 18.518], [0.26, 4.685, 18.496], [-2.517, 11.614, 19.417], [-5.288, 6.074, 19.418], [3.952, 7.915, 19.416], [0.72, 9.767, 19.402], [-3.901, 8.846, 19.417], [1.183, 2.377, 19.413], [-2.053, 4.223, 19.411], [2.565, 5.152, 19.414], [-0.667, 6.997, 19.404], [-1.59, 9.304, 20.326], [-0.207, 12.073, 20.327], [-3.44, 13.924, 20.339], [1.646, 7.458, 20.319], [-2.975, 6.535, 20.327], [-6.208, 8.382, 20.339], [-1.126, 1.912, 20.322], [-4.824, 11.154, 20.339], [0.261, 4.685, 20.32], [-0.897, 10.69, 21.227], [-3.67, 5.146, 21.226], [-6.902, 6.996, 21.242], [2.339, 8.839, 21.222], [-2.283, 7.92, 21.226], [-5.515, 9.766, 21.24], [-0.432, 3.299, 21.223], [-4.13, 12.538, 21.242], [0.954, 6.072, 21.22], [-1.826, 12.998, 22.153], [-4.592, 7.453, 22.149], [0.489, 0.99, 22.15], [-2.741, 2.838, 22.142], [-3.206, 10.229, 22.151], [1.876, 3.764, 22.15], [-1.357, 5.608, 22.131], [3.264, 6.533, 22.15], [0.029, 8.377, 22.135], [-0.895, 10.688, 23.044], [-3.672, 5.145, 23.043], [-6.901, 6.996, 23.072], [2.339, 8.842, 23.042], [-2.28, 7.917, 23.038], [-5.515, 9.767, 23.067], [-0.432, 3.301, 23.04], [-4.132, 12.54, 23.072], [0.958, 6.071, 23.04], [-0.21, 12.072, 23.95], [-2.982, 6.527, 23.934], [-6.207, 8.378, 23.974], [-1.127, 1.917, 23.941], [-1.583, 9.302, 23.937], [-4.82, 11.154, 23.974], [0.266, 4.688, 23.935], [-3.438, 13.923, 23.981], [1.65, 7.457, 23.941]]}}, {"contact_face": "(0001)", "contact_strains_percent": [3.2, -3.7], "area_angstrom2": 103.6, "formula": "Al24As49B96In23Zr60", "electron_barrier_eV": 0.33, "hole_barrier_eV": 1.03, "interface_energy_J_per_m2": 1.96, "rough_electron_barriers_at_the_semiconductors_upper_and_lower_faces_from_the_field_in_its_middle_eV": [0.45, 0.2], "depth_of_the_deepest_atom_whose_bonding_differs_from_the_bulks_angstrom": 5.1, "k_mesh": [4, 2, 1], "largest_force_eV_per_angstrom": 0.07, "relaxation_settled": true, "thickest_mixed_layer_angstrom": 2.2, "contact_atoms": 156, "contact_atoms_over_3.6_angstrom_from_the_semiconductors": 126, "structure_from_the_learned_potential": {"lattice_angstrom": [[4.156, 8.311, 0.0], [-8.311, 8.311, 0.0], [0.77, -3.924, 39.731]], "species": ["B", "B", "B", "B", "B", "B", "B", "B", "B", "B", "B", "B", "B", "B", "B", "B", "B", "B", "B", "B", "B", "B", "B", "B", "Zr", "Zr", "Zr", "Zr", "Zr", "Zr", "Zr", "Zr", "Zr", "Zr", "Zr", "In", "As", "As", "As", "As", "As", "As", "In", "Zr", "In", "In", "Al", "Al", "Al", "Al", "Al", "Al", "As", "As", "As", "As", "As", "As", "In", "In", "In", "In", "In", "In", "As", "As", "As", "As", "As", "As", "Al", "Al", "Al", "Al", "Al", "Al", "As", "As", "As", "As", "As", "As", "In", "In", "In", "In", "In", "In", "As", "As", "As", "As", "As", "As", "Al", "Al", "Al", "Al", "Al", "Al", "As", "As", "As", "As", "As", "As", "In", "In", "In", "In", "In", "In", "As", "As", "As", "As", "As", "As", "Al", "Al", "Al", "Al", "Al", "In", "Al", "As", "As", "As", "As", "As", "As", "As", "Zr", "Zr", "Zr", "Zr", "Zr", "Zr", "Zr", "Zr", "Zr", "Zr", "Zr", "Zr", "B", "B", "B", "B", "B", "B", "B", "B", "B", "B", "B", "B", "B", "B", "B", "B", "B", "B", "B", "B", "B", "B", "B", "B", "Zr", "Zr", "Zr", "Zr", "Zr", "Zr", "Zr", "Zr", "Zr", "Zr", "Zr", "Zr", "B", "B", "B", "B", "B", "B", "B", "B", "B", "B", "B", "B", "B", "B", "B", "B", "B", "B", "B", "B", "B", "B", "B", "B", "Zr", "Zr", "Zr", "Zr", "Zr", "Zr", "Zr", "Zr", "Zr", "Zr", "Zr", "Zr", "B", "B", "B", "B", "B", "B", "B", "B", "B", "B", "B", "B", "B", "B", "B", "B", "B", "B", "B", "B", "B", "B", "B", "B", "Zr", "Zr", "Zr", "Zr", "Zr", "Zr", "Zr", "Zr", "Zr", "Zr", "Zr", "Zr"], "cartesian_positions_angstrom": [[-6.588, 11.438, -13.263], [-6.479, 9.562, -13.276], [-1.734, 8.658, -13.288], [0.106, 4.051, -13.261], [-3.343, 9.557, -13.26], [-5.102, 12.345, -13.275], [-4.838, 8.63, -13.247], [0.01, 5.884, -13.274], [-3.457, 11.405, -13.264], [-1.976, 12.322, -13.258], [-1.602, 6.811, -13.26], [-3.105, 5.878, -13.239], [-0.357, 11.414, -13.259], [-2.073, 14.173, -13.255], [-5.209, 14.201, -13.282], [-0.258, 9.581, -13.311], [1.495, 6.799, -13.301], [-1.395, 3.126, -13.241], [-3.813, 16.957, -13.264], [-4.73, 6.786, -13.236], [-3.009, 4.035, -13.229], [2.862, 9.577, -13.272], [-3.713, 15.117, -13.268], [1.372, 8.648, -13.314], [-4.969, 10.466, -11.583], [-3.634, 13.278, -11.599], [0.238, 2.211, -11.566], [1.23, 10.44, -11.577], [-1.479, 5.006, -11.505], [-6.364, 7.71, -11.542], [-3.183, 7.702, -11.515], [-0.484, 13.236, -11.507], [1.62, 5.006, -11.496], [-1.825, 10.449, -11.483], [2.961, 7.752, -11.561], [-0.069, 7.789, -11.179], [-6.701, 9.26, -9.444], [0.085, 3.97, -9.42], [-3.614, 9.478, -9.464], [-4.932, 14.423, -9.371], [-3.382, 5.878, -9.323], [-0.03, 10.429, -8.962], [-2.584, 12.276, -9.069], [-5.556, 11.669, -8.787], [-0.865, 6.482, -8.724], [-1.373, 1.546, -9.099], [0.324, 12.473, -7.595], [-4.277, 9.151, -7.08], [-3.817, 11.71, -6.621], [-0.133, -0.216, -7.522], [0.076, 4.466, -7.047], [-0.087, 8.564, -7.23], [-1.638, 12.52, -5.911], [-6.369, 8.27, -6.014], [-6.103, 12.495, -5.932], [2.027, 8.26, -5.951], [-2.013, 4.124, -5.915], [-2.176, 8.354, -5.932], [-2.078, 10.389, -4.298], [-6.233, 6.233, -4.298], [-6.233, 10.389, -4.298], [2.078, 6.233, -4.298], [2.078, 10.389, -4.298], [-2.078, 6.233, -4.298], [0.0, 10.389, -2.695], [-4.156, 6.233, -2.695], [-4.156, 10.389, -2.695], [-4.156, 14.545, -2.695], [0.0, 2.078, -2.695], [0.0, 6.233, -2.695], [0.0, 12.467, -1.348], [-4.156, 8.311, -1.348], [-4.156, 12.467, -1.348], [0.0, 0.0, -1.348], [0.0, 4.156, -1.348], [0.0, 8.311, -1.348], [-2.078, 12.467, 0.0], [-6.233, 8.311, 0.0], [-6.233, 12.467, 0.0], [2.078, 8.311, 0.0], [-2.078, 4.156, 0.0], [-2.078, 8.311, 0.0], [-2.078, 10.389, 1.603], [-6.233, 6.233, 1.603], [-6.233, 10.389, 1.603], [2.078, 6.233, 1.603], [2.078, 10.389, 1.603], [-2.078, 6.233, 1.603], [0.0, 10.389, 3.206], [-4.156, 6.233, 3.206], [-4.156, 10.389, 3.206], [-4.156, 14.545, 3.206], [0.0, 2.078, 3.206], [0.0, 6.233, 3.206], [0.0, 12.467, 4.554], [-4.156, 8.311, 4.554], [-4.156, 12.467, 4.554], [0.0, 0.0, 4.554], [0.0, 4.156, 4.554], [0.0, 8.311, 4.554], [-2.076, 12.482, 5.977], [-6.23, 8.24, 5.894], [-6.213, 12.458, 5.9], [2.074, 8.342, 5.899], [-2.098, 4.164, 5.875], [-2.08, 8.313, 5.927], [-6.363, 10.326, 7.428], [2.281, 6.262, 7.457], [1.932, 10.44, 7.491], [-1.928, 6.201, 7.49], [-2.21, 10.379, 7.56], [-6.128, 6.248, 7.623], [0.213, 5.978, 8.983], [-0.15, 2.06, 9.006], [-4.365, 10.399, 9.124], [-3.942, 6.367, 9.142], [-0.132, 10.223, 9.174], [-4.048, 14.704, 9.236], [0.118, 8.024, 10.222], [-4.358, 12.538, 10.354], [0.395, 3.971, 10.486], [-3.998, 8.4, 10.559], [-0.121, 0.218, 10.65], [-3.956, 5.058, 11.459], [-0.612, 10.613, 11.609], [-1.74, 8.194, 11.855], [1.855, 8.443, 11.907], [2.265, 4.965, 11.943], [-5.744, 7.397, 11.967], [-7.156, 10.184, 12.007], [-2.826, 11.743, 11.996], [-1.234, 4.78, 12.026], [0.617, 3.792, 13.972], [-0.735, 1.018, 13.983], [0.279, 9.314, 14.027], [-3.137, 14.853, 14.02], [-2.813, 9.418, 14.037], [2.026, 6.574, 14.024], [-4.561, 12.108, 14.037], [-2.533, 3.779, 14.044], [-1.106, 6.57, 14.047], [-1.373, 12.12, 14.107], [-5.902, 9.309, 14.106], [-4.202, 6.602, 14.115], [-0.865, 2.863, 15.733], [3.535, 7.489, 15.736], [0.516, 5.636, 15.739], [0.761, 1.952, 15.745], [-4.68, 13.951, 15.743], [-7.443, 8.41, 15.746], [-6.065, 11.194, 15.748], [-3.047, 13.033, 15.757], [1.804, 10.245, 15.749], [2.135, 4.718, 15.747], [-0.974, 4.71, 15.751], [1.907, 8.413, 15.747], [0.413, 7.49, 15.755], [-2.581, 5.637, 15.771], [-2.69, 7.506, 15.773], [-1.215, 8.426, 15.77], [-4.304, 8.42, 15.776], [-4.424, 10.279, 15.775], [-1.552, 13.963, 15.783], [-2.935, 11.198, 15.783], [-5.813, 7.485, 15.781], [0.182, 11.169, 15.788], [-1.316, 10.268, 15.79], [-4.072, 4.729, 15.793], [-4.199, 6.572, 17.554], [-2.464, 3.792, 17.548], [-0.74, 1.024, 17.528], [-3.17, 14.882, 17.54], [-1.434, 12.113, 17.558], [0.303, 9.334, 17.545], [2.028, 6.566, 17.53], [-4.555, 12.116, 17.54], [-2.814, 9.342, 17.553], [-1.082, 6.566, 17.541], [0.642, 3.796, 17.53], [-5.94, 9.344, 17.542], [-2.695, 7.493, 19.332], [-0.964, 4.722, 19.328], [0.763, 1.952, 19.325], [-5.816, 7.494, 19.329], [-4.08, 4.723, 19.332], [1.807, 10.261, 19.327], [3.535, 7.493, 19.324], [-3.046, 13.037, 19.329], [-1.31, 10.263, 19.332], [0.421, 7.491, 19.327], [2.148, 4.724, 19.325], [-4.43, 10.266, 19.329], [-2.588, 5.644, 19.33], [-0.857, 2.871, 19.326], [-7.441, 8.415, 19.326], [-1.553, 13.958, 19.332], [0.182, 11.184, 19.331], [1.913, 8.413, 19.325], [-4.67, 13.957, 19.327], [-2.939, 11.187, 19.332], [-1.204, 8.414, 19.331], [0.527, 5.643, 19.326], [-6.056, 11.187, 19.327], [-4.323, 8.417, 19.331], [-4.201, 6.569, 21.116], [-2.469, 3.798, 21.113], [-0.739, 1.028, 21.112], [-3.164, 14.882, 21.115], [-1.43, 12.11, 21.114], [0.302, 9.34, 21.114], [2.032, 6.572, 21.111], [-4.548, 12.112, 21.112], [-2.815, 9.34, 21.115], [-1.084, 6.57, 21.113], [0.646, 3.799, 21.116], [-5.934, 9.34, 21.113], [-2.696, 7.494, 22.9], [-0.968, 4.725, 22.897], [0.766, 1.951, 22.897], [-5.813, 7.493, 22.899], [-4.08, 4.721, 22.902], [1.805, 10.264, 22.9], [3.537, 7.497, 22.899], [-3.041, 13.035, 22.898], [-1.309, 10.264, 22.902], [0.42, 7.497, 22.899], [2.153, 4.728, 22.894], [-4.426, 10.264, 22.896], [-2.59, 5.644, 22.899], [-0.861, 2.873, 22.898], [-7.439, 8.416, 22.897], [-1.55, 13.955, 22.901], [0.183, 11.185, 22.903], [1.913, 8.418, 22.902], [-4.667, 13.96, 22.898], [-2.934, 11.187, 22.899], [-1.203, 8.417, 22.902], [0.527, 5.649, 22.896], [-6.051, 11.186, 22.895], [-4.32, 8.415, 22.899], [-4.201, 6.566, 24.688], [-2.466, 3.795, 24.695], [-0.736, 1.034, 24.696], [-3.162, 14.886, 24.688], [-1.426, 12.107, 24.691], [0.305, 9.343, 24.7], [2.03, 6.579, 24.685], [-4.547, 12.113, 24.676], [-2.812, 9.338, 24.686], [-1.087, 6.573, 24.683], [0.646, 3.803, 24.653], [-5.934, 9.341, 24.68]]}, "structure_relaxed_in_r2scan": {"lattice_angstrom": [[4.156, 8.311, 0.0], [-8.311, 8.311, 0.0], [0.78, -3.921, 39.755]], "species": ["B", "B", "B", "B", "B", "B", "B", "B", "B", "B", "B", "B", "B", "B", "B", "B", "B", "B", "B", "B", "B", "B", "B", "B", "Zr", "Zr", "Zr", "Zr", "Zr", "Zr", "Zr", "Zr", "Zr", "Zr", "Zr", "In", "As", "As", "As", "As", "As", "As", "In", "Zr", "In", "In", "Al", "Al", "Al", "Al", "Al", "Al", "As", "As", "As", "As", "As", "As", "In", "In", "In", "In", "In", "In", "As", "As", "As", "As", "As", "As", "Al", "Al", "Al", "Al", "Al", "Al", "As", "As", "As", "As", "As", "As", "In", "In", "In", "In", "In", "In", "As", "As", "As", "As", "As", "As", "Al", "Al", "Al", "Al", "Al", "Al", "As", "As", "As", "As", "As", "As", "In", "In", "In", "In", "In", "In", "As", "As", "As", "As", "As", "As", "Al", "Al", "Al", "Al", "Al", "In", "Al", "As", "As", "As", "As", "As", "As", "As", "Zr", "Zr", "Zr", "Zr", "Zr", "Zr", "Zr", "Zr", "Zr", "Zr", "Zr", "Zr", "B", "B", "B", "B", "B", "B", "B", "B", "B", "B", "B", "B", "B", "B", "B", "B", "B", "B", "B", "B", "B", "B", "B", "B", "Zr", "Zr", "Zr", "Zr", "Zr", "Zr", "Zr", "Zr", "Zr", "Zr", "Zr", "Zr", "B", "B", "B", "B", "B", "B", "B", "B", "B", "B", "B", "B", "B", "B", "B", "B", "B", "B", "B", "B", "B", "B", "B", "B", "Zr", "Zr", "Zr", "Zr", "Zr", "Zr", "Zr", "Zr", "Zr", "Zr", "Zr", "Zr", "B", "B", "B", "B", "B", "B", "B", "B", "B", "B", "B", "B", "B", "B", "B", "B", "B", "B", "B", "B", "B", "B", "B", "B", "Zr", "Zr", "Zr", "Zr", "Zr", "Zr", "Zr", "Zr", "Zr", "Zr", "Zr", "Zr"], "cartesian_positions_angstrom": [[-6.594, 11.441, -13.296], [-6.487, 9.562, -13.302], [-1.741, 8.652, -13.301], [0.088, 4.054, -13.297], [-3.356, 9.558, -13.296], [-5.11, 12.354, -13.31], [-4.851, 8.63, -13.271], [-0.008, 5.885, -13.286], [-3.458, 11.404, -13.298], [-1.98, 12.322, -13.289], [-1.612, 6.811, -13.267], [-3.116, 5.876, -13.281], [-0.367, 11.416, -13.295], [-2.079, 14.18, -13.287], [-5.212, 14.201, -13.323], [-0.264, 9.58, -13.318], [1.476, 6.806, -13.316], [-1.41, 3.126, -13.273], [-3.824, 16.96, -13.29], [-4.738, 6.79, -13.266], [-3.02, 4.033, -13.261], [2.853, 9.584, -13.32], [-3.717, 15.121, -13.293], [1.353, 8.654, -13.324], [-4.966, 10.479, -11.622], [-3.629, 13.29, -11.632], [0.223, 2.22, -11.611], [1.212, 10.416, -11.596], [-1.508, 5.006, -11.506], [-6.381, 7.706, -11.515], [-3.189, 7.704, -11.538], [-0.487, 13.246, -11.559], [1.598, 5.016, -11.545], [-1.834, 10.438, -11.507], [2.928, 7.754, -11.613], [-0.05, 7.814, -11.006], [-6.701, 9.392, -9.464], [0.14, 4.021, -9.41], [-3.628, 9.449, -9.473], [-4.878, 14.5, -9.407], [-3.49, 5.869, -9.313], [-0.068, 10.469, -8.967], [-2.495, 12.454, -9.128], [-5.448, 11.767, -8.856], [-0.951, 6.447, -8.678], [-1.374, 1.512, -9.129], [0.273, 12.469, -7.565], [-4.246, 9.17, -7.08], [-3.731, 11.751, -6.728], [-0.141, -0.138, -7.467], [0.106, 4.405, -7.031], [-0.095, 8.553, -7.277], [-1.612, 12.498, -5.822], [-6.349, 8.273, -6.009], [-6.047, 12.483, -5.93], [2.005, 8.268, -5.932], [-2.018, 4.136, -5.919], [-2.167, 8.355, -5.923], [-2.078, 10.389, -4.298], [-6.233, 6.233, -4.298], [-6.233, 10.389, -4.298], [2.078, 6.233, -4.298], [2.078, 10.389, -4.298], [-2.078, 6.233, -4.298], [0.0, 10.389, -2.695], [-4.156, 6.233, -2.695], [-4.156, 10.389, -2.695], [-4.156, 14.545, -2.695], [0.0, 2.078, -2.695], [0.0, 6.233, -2.695], [0.0, 12.467, -1.348], [-4.156, 8.311, -1.348], [-4.156, 12.467, -1.348], [0.0, 0.0, -1.348], [0.0, 4.156, -1.348], [0.0, 8.311, -1.348], [-2.078, 12.467, 0.0], [-6.233, 8.311, 0.0], [-6.233, 12.467, 0.0], [2.078, 8.311, 0.0], [-2.078, 4.156, 0.0], [-2.078, 8.311, 0.0], [-2.078, 10.389, 1.603], [-6.233, 6.233, 1.603], [-6.233, 10.389, 1.603], [2.078, 6.233, 1.603], [2.078, 10.389, 1.603], [-2.078, 6.233, 1.603], [0.0, 10.389, 3.206], [-4.156, 6.233, 3.206], [-4.156, 10.389, 3.206], [-4.156, 14.545, 3.206], [0.0, 2.078, 3.206], [0.0, 6.233, 3.206], [0.0, 12.467, 4.554], [-4.156, 8.311, 4.554], [-4.156, 12.467, 4.554], [0.0, 0.0, 4.554], [0.0, 4.156, 4.554], [0.0, 8.311, 4.554], [-2.076, 12.462, 5.964], [-6.23, 8.232, 5.875], [-6.217, 12.463, 5.888], [2.071, 8.348, 5.89], [-2.099, 4.165, 5.872], [-2.078, 8.304, 5.921], [-6.363, 10.321, 7.406], [2.263, 6.266, 7.454], [1.912, 10.44, 7.498], [-1.94, 6.196, 7.506], [-2.21, 10.361, 7.57], [-6.113, 6.233, 7.601], [0.21, 5.971, 9.002], [-0.143, 2.062, 8.976], [-4.375, 10.388, 9.107], [-3.963, 6.333, 9.153], [-0.142, 10.207, 9.195], [-4.047, 14.696, 9.195], [0.084, 8.006, 10.28], [-4.322, 12.532, 10.334], [0.431, 3.945, 10.48], [-4.016, 8.381, 10.565], [-0.113, 0.2, 10.618], [-3.942, 5.043, 11.496], [-0.607, 10.629, 11.644], [-1.832, 8.088, 11.857], [1.888, 8.474, 11.889], [2.326, 4.965, 11.948], [-5.809, 7.426, 11.953], [-7.12, 10.154, 11.948], [-2.872, 11.588, 11.976], [-1.236, 4.675, 11.999], [0.639, 3.795, 13.967], [-0.726, 1.036, 13.987], [0.302, 9.323, 14.017], [-3.141, 14.877, 14.018], [-2.795, 9.422, 14.023], [2.036, 6.591, 14.029], [-4.541, 12.116, 14.033], [-2.517, 3.797, 14.057], [-1.112, 6.557, 14.028], [-1.373, 12.121, 14.088], [-5.892, 9.346, 14.104], [-4.217, 6.638, 14.076], [-0.856, 2.874, 15.738], [3.54, 7.501, 15.751], [0.525, 5.644, 15.739], [0.77, 1.964, 15.758], [-4.677, 13.967, 15.758], [-7.436, 8.422, 15.755], [-6.057, 11.209, 15.751], [-3.041, 13.046, 15.766], [1.81, 10.256, 15.754], [2.141, 4.732, 15.749], [-0.962, 4.714, 15.752], [1.916, 8.425, 15.75], [0.418, 7.5, 15.752], [-2.579, 5.65, 15.771], [-2.68, 7.511, 15.771], [-1.203, 8.43, 15.763], [-4.296, 8.435, 15.778], [-4.411, 10.286, 15.786], [-1.55, 13.975, 15.772], [-2.926, 11.209, 15.78], [-5.805, 7.502, 15.779], [0.186, 11.181, 15.784], [-1.306, 10.274, 15.781], [-4.072, 4.742, 15.793], [-4.195, 6.582, 17.556], [-2.463, 3.803, 17.548], [-0.736, 1.032, 17.538], [-3.162, 14.889, 17.548], [-1.426, 12.121, 17.556], [0.308, 9.342, 17.545], [2.035, 6.574, 17.536], [-4.546, 12.124, 17.545], [-2.807, 9.351, 17.556], [-1.081, 6.576, 17.54], [0.648, 3.805, 17.539], [-5.931, 9.352, 17.55], [-2.691, 7.5, 19.329], [-0.961, 4.729, 19.326], [0.768, 1.96, 19.327], [-5.81, 7.503, 19.327], [-4.076, 4.731, 19.33], [1.809, 10.27, 19.328], [3.539, 7.5, 19.323], [-3.04, 13.044, 19.329], [-1.306, 10.271, 19.33], [0.424, 7.498, 19.327], [2.153, 4.73, 19.325], [-4.425, 10.274, 19.332], [-2.584, 5.653, 19.328], [-0.855, 2.881, 19.326], [-7.435, 8.424, 19.328], [-1.548, 13.967, 19.328], [0.185, 11.192, 19.328], [1.916, 8.422, 19.322], [-4.666, 13.966, 19.327], [-2.933, 11.195, 19.329], [-1.199, 8.422, 19.327], [0.531, 5.652, 19.325], [-6.051, 11.195, 19.327], [-4.318, 8.426, 19.33], [-4.198, 6.576, 21.114], [-2.466, 3.804, 21.111], [-0.737, 1.036, 21.11], [-3.159, 14.889, 21.112], [-1.427, 12.117, 21.113], [0.304, 9.346, 21.111], [2.036, 6.576, 21.11], [-4.545, 12.119, 21.11], [-2.812, 9.348, 21.114], [-1.082, 6.577, 21.112], [0.649, 3.806, 21.114], [-5.93, 9.347, 21.112], [-2.695, 7.5, 22.897], [-0.964, 4.728, 22.894], [0.768, 1.958, 22.897], [-5.809, 7.497, 22.899], [-4.078, 4.728, 22.898], [1.807, 10.27, 22.9], [3.539, 7.502, 22.898], [-3.038, 13.042, 22.901], [-1.307, 10.272, 22.898], [0.423, 7.501, 22.898], [2.156, 4.732, 22.894], [-4.424, 10.27, 22.895], [-2.588, 5.651, 22.899], [-0.859, 2.881, 22.895], [-7.437, 8.424, 22.898], [-1.546, 13.961, 22.896], [0.186, 11.191, 22.902], [1.916, 8.425, 22.901], [-4.665, 13.966, 22.895], [-2.931, 11.193, 22.897], [-1.201, 8.425, 22.901], [0.528, 5.653, 22.897], [-6.05, 11.194, 22.892], [-4.317, 8.422, 22.896], [-4.199, 6.575, 24.68], [-2.464, 3.8, 24.694], [-0.738, 1.04, 24.698], [-3.16, 14.894, 24.68], [-1.424, 12.112, 24.686], [0.308, 9.342, 24.688], [2.032, 6.582, 24.681], [-4.546, 12.122, 24.676], [-2.81, 9.343, 24.682], [-1.083, 6.571, 24.673], [0.646, 3.805, 24.656], [-5.934, 9.354, 24.672]]}}, {"contact_face": "(10-11)", "contact_strains_percent": [3.5, -2.2], "area_angstrom2": 86.3, "formula": "Al21As44B70In20Zr39", "electron_barrier_eV": 0.46, "hole_barrier_eV": 0.9, "interface_energy_J_per_m2": 2.27, "rough_electron_barriers_at_the_semiconductors_upper_and_lower_faces_from_the_field_in_its_middle_eV": [0.53, 0.4], "k_mesh": [4, 4, 1], "largest_force_eV_per_angstrom": 0.109, "relaxation_settled": true, "thickest_mixed_layer_angstrom": 1.3, "contact_atoms": 109, "contact_atoms_over_3.6_angstrom_from_the_semiconductors": 70, "structure_from_the_learned_potential": {"lattice_angstrom": [[4.156, 8.311, 0.0], [-8.311, 4.156, 0.0], [-1.093, 1.794, 38.289]], "species": ["B", "B", "B", "B", "B", "B", "Zr", "Zr", "Zr", "Zr", "Zr", "Zr", "B", "B", "B", "B", "B", "B", "B", "B", "B", "B", "B", "B", "Zr", "Zr", "Zr", "Zr", "Zr", "Zr", "B", "B", "B", "B", "As", "As", "Zr", "As", "As", "As", "In", "In", "In", "Al", "As", "As", "As", "As", "As", "In", "In", "Al", "Al", "Al", "Al", "Al", "As", "As", "As", "As", "As", "In", "In", "In", "In", "In", "As", "As", "As", "As", "As", "Al", "Al", "Al", "Al", "Al", "As", "As", "As", "As", "As", "In", "In", "In", "In", "In", "As", "As", "As", "As", "As", "Al", "Al", "Al", "Al", "Al", "As", "As", "As", "As", "As", "In", "In", "In", "In", "In", "As", "As", "As", "As", "As", "Al", "Al", "Al", "As", "Al", "Zr", "Zr", "As", "As", "As", "Al", "B", "B", "B", "B", "B", "B", "Zr", "Zr", "Zr", "Zr", "Zr", "Zr", "B", "B", "B", "B", "B", "B", "B", "B", "B", "B", "B", "B", "Zr", "Zr", "Zr", "Zr", "Zr", "Zr", "B", "B", "B", "B", "B", "B", "B", "B", "B", "B", "B", "B", "Zr", "Zr", "Zr", "Zr", "Zr", "Zr", "B", "B", "B", "B", "B", "B", "B", "B", "B", "B", "B", "B", "Zr", "Zr", "Zr", "Zr", "Zr", "Zr", "B", "B", "B", "B", "B", "B"], "cartesian_positions_angstrom": [[-2.854, 5.403, -16.215], [-5.614, 6.773, -16.211], [-0.078, 4.002, -16.21], [0.624, 8.85, -16.187], [3.387, 7.471, -16.189], [-2.151, 10.237, -16.2], [-0.551, 6.509, -15.888], [-4.011, 3.069, -15.892], [2.215, 5.129, -15.874], [-6.78, 4.452, -15.859], [-3.317, 7.92, -15.839], [-1.233, 1.683, -15.836], [-1.712, 4.205, -15.51], [-1.01, 9.043, -15.492], [-4.482, 5.583, -15.494], [-3.794, 10.419, -15.477], [1.047, 2.795, -15.485], [1.759, 7.673, -15.461], [-2.309, 3.191, -14.185], [-1.438, 8.015, -14.075], [-4.373, 9.447, -14.062], [1.23, 6.625, -14.05], [0.59, 1.781, -14.06], [-4.986, 4.558, -14.018], [0.02, 4.294, -13.715], [-2.729, 5.632, -13.686], [-5.532, 7.015, -13.706], [-1.97, 10.547, -13.732], [3.535, 7.714, -13.654], [0.763, 9.148, -13.599], [-3.868, 3.352, -13.467], [-0.38, 6.839, -13.466], [-6.633, 4.758, -13.404], [2.354, 5.476, -13.374], [-3.142, 8.253, -12.844], [-2.188, 3.541, -12.044], [0.232, 1.957, -11.663], [-6.906, 3.727, -11.555], [1.808, 4.425, -11.496], [2.112, 8.308, -11.278], [-0.209, 6.48, -11.226], [-0.868, 9.891, -11.068], [-4.791, 5.96, -11.03], [-4.76, 10.396, -11.181], [0.455, 2.156, -8.74], [-3.809, 10.335, -8.78], [-0.622, 6.236, -8.599], [-3.649, 6.207, -8.7], [-0.22, 10.461, -8.559], [-2.001, 1.975, -9.484], [1.984, 6.255, -8.238], [-4.167, 4.302, -7.28], [-4.092, 8.211, -7.381], [0.152, 0.051, -7.391], [-0.067, 4.092, -7.284], [-0.151, 8.348, -7.241], [-6.208, 4.172, -5.906], [-6.22, 8.346, -6.0], [2.098, 8.292, -6.045], [-2.105, 4.118, -5.907], [-2.148, 8.318, -5.859], [-2.078, 10.389, -4.298], [-6.233, 6.233, -4.298], [2.078, 6.233, -4.298], [-2.078, 2.078, -4.298], [-2.078, 6.233, -4.298], [-4.156, 2.078, -2.695], [-4.156, 6.233, -2.695], [-4.156, 10.389, -2.695], [0.0, 2.078, -2.695], [0.0, 6.233, -2.695], [-4.156, 4.156, -1.348], [-4.156, 8.311, -1.348], [0.0, 0.0, -1.348], [0.0, 4.156, -1.348], [0.0, 8.311, -1.348], [-6.233, 4.156, 0.0], [-6.233, 8.311, 0.0], [2.078, 8.311, 0.0], [-2.078, 4.156, 0.0], [-2.078, 8.311, 0.0], [-2.078, 10.389, 1.603], [-6.233, 6.233, 1.603], [2.078, 6.233, 1.603], [-2.078, 2.078, 1.603], [-2.078, 6.233, 1.603], [-4.156, 2.078, 3.206], [-4.156, 6.233, 3.206], [-4.156, 10.389, 3.206], [0.0, 2.078, 3.206], [0.0, 6.233, 3.206], [-4.156, 4.156, 4.554], [-4.156, 8.311, 4.554], [0.0, 0.0, 4.554], [0.0, 4.156, 4.554], [0.0, 8.311, 4.554], [-6.227, 4.166, 5.935], [-6.234, 8.293, 5.913], [2.09, 8.313, 5.885], [-2.081, 4.112, 5.89], [-2.095, 8.321, 5.936], [-2.32, 6.177, 7.465], [2.125, 6.244, 7.461], [-2.068, 2.043, 7.514], [-6.144, 6.247, 7.551], [-1.932, 10.411, 7.563], [-0.104, 6.347, 8.839], [-4.087, 10.332, 9.07], [0.012, 2.003, 9.22], [-4.0, 2.302, 9.26], [-4.245, 5.946, 9.317], [0.086, 4.31, 10.092], [-0.044, 8.38, 10.176], [-4.109, 8.182, 10.241], [2.041, 4.05, 11.412], [-3.994, 10.895, 11.476], [-6.532, 5.35, 11.521], [-1.393, 2.023, 11.59], [-2.004, 8.772, 11.591], [-1.928, 4.708, 11.605], [1.771, 7.765, 11.706], [-4.197, 3.402, 11.792], [0.419, 2.059, 13.361], [-5.042, 4.943, 13.403], [-2.304, 3.519, 13.419], [1.156, 6.976, 13.51], [-1.645, 8.365, 13.531], [-4.373, 9.814, 13.55], [0.072, 4.694, 13.656], [-2.08, 10.927, 13.674], [-2.737, 6.166, 13.748], [0.69, 9.552, 13.76], [-5.5, 7.497, 13.8], [3.501, 8.145, 13.811], [-6.682, 5.134, 14.059], [-1.158, 2.334, 14.065], [-0.462, 7.193, 14.105], [-3.925, 3.76, 14.128], [2.318, 5.837, 14.164], [-3.276, 8.61, 14.181], [-0.969, 6.173, 15.547], [-4.449, 2.722, 15.558], [-1.684, 1.324, 15.563], [-7.202, 4.087, 15.565], [1.79, 4.797, 15.572], [-3.757, 7.576, 15.604], [0.622, 2.447, 15.894], [-2.141, 3.841, 15.901], [-4.916, 5.232, 15.916], [-1.454, 8.7, 15.936], [1.317, 7.318, 15.968], [-4.223, 10.094, 15.985], [0.151, 4.972, 16.252], [-1.922, 11.217, 16.269], [-2.613, 6.364, 16.269], [0.843, 9.835, 16.272], [3.62, 8.444, 16.283], [-5.395, 7.753, 16.3], [3.111, 7.439, 17.755], [-5.9, 6.737, 17.733], [0.338, 8.822, 17.744], [-0.354, 3.962, 17.719], [-2.423, 10.205, 17.745], [-3.121, 5.348, 17.725], [-0.826, 6.482, 18.095], [-1.519, 1.638, 18.093], [-3.594, 7.872, 18.107], [-4.286, 3.026, 18.097], [1.94, 5.102, 18.108], [-7.059, 4.408, 18.091], [1.475, 7.63, 18.467], [0.779, 2.774, 18.446], [-1.292, 9.013, 18.46], [-1.986, 4.158, 18.445], [-4.062, 10.401, 18.471], [-4.758, 5.545, 18.447], [0.972, 6.616, 19.908], [0.276, 1.766, 19.904], [-1.798, 8.002, 19.904], [-2.489, 3.152, 19.912], [-4.568, 9.392, 19.916], [-5.261, 4.536, 19.901], [-2.962, 5.676, 20.255], [0.505, 9.143, 20.27], [-5.735, 7.064, 20.254], [-2.267, 10.526, 20.269], [-0.192, 4.289, 20.26], [3.272, 7.754, 20.271], [-0.661, 6.806, 20.62], [-1.356, 1.962, 20.634], [-3.439, 8.203, 20.628], [-4.119, 3.346, 20.632], [2.109, 5.425, 20.632], [-6.9, 4.732, 20.619]]}, "structure_relaxed_in_r2scan": {"lattice_angstrom": [[4.156, 8.311, 0.0], [-8.311, 4.156, 0.0], [-1.144, 1.7, 38.29]], "species": ["B", "B", "B", "B", "B", "B", "Zr", "Zr", "Zr", "Zr", "Zr", "Zr", "B", "B", "B", "B", "B", "B", "B", "B", "B", "B", "B", "B", "Zr", "Zr", "Zr", "Zr", "Zr", "Zr", "B", "B", "B", "B", "As", "As", "Zr", "As", "As", "As", "In", "In", "In", "Al", "As", "As", "As", "As", "As", "In", "In", "Al", "Al", "Al", "Al", "Al", "As", "As", "As", "As", "As", "In", "In", "In", "In", "In", "As", "As", "As", "As", "As", "Al", "Al", "Al", "Al", "Al", "As", "As", "As", "As", "As", "In", "In", "In", "In", "In", "As", "As", "As", "As", "As", "Al", "Al", "Al", "Al", "Al", "As", "As", "As", "As", "As", "In", "In", "In", "In", "In", "As", "As", "As", "As", "As", "Al", "Al", "Al", "As", "Al", "Zr", "Zr", "As", "As", "As", "Al", "B", "B", "B", "B", "B", "B", "Zr", "Zr", "Zr", "Zr", "Zr", "Zr", "B", "B", "B", "B", "B", "B", "B", "B", "B", "B", "B", "B", "Zr", "Zr", "Zr", "Zr", "Zr", "Zr", "B", "B", "B", "B", "B", "B", "B", "B", "B", "B", "B", "B", "Zr", "Zr", "Zr", "Zr", "Zr", "Zr", "B", "B", "B", "B", "B", "B", "B", "B", "B", "B", "B", "B", "Zr", "Zr", "Zr", "Zr", "Zr", "Zr", "B", "B", "B", "B", "B", "B"], "cartesian_positions_angstrom": [[-2.828, 5.447, -16.191], [-5.592, 6.817, -16.183], [-0.057, 4.042, -16.187], [0.638, 8.892, -16.184], [3.411, 7.516, -16.188], [-2.133, 10.28, -16.187], [-0.538, 6.541, -15.862], [-3.989, 3.101, -15.853], [2.23, 5.168, -15.847], [-6.752, 4.49, -15.83], [-3.3, 7.956, -15.84], [-1.223, 1.712, -15.812], [-1.691, 4.235, -15.498], [-0.997, 9.09, -15.488], [-4.46, 5.609, -15.482], [-3.774, 10.47, -15.481], [1.069, 2.833, -15.464], [1.773, 7.705, -15.458], [-2.278, 3.195, -14.166], [-1.407, 8.052, -14.07], [-4.364, 9.505, -14.093], [1.233, 6.651, -14.026], [0.594, 1.804, -14.032], [-4.963, 4.578, -14.0], [0.041, 4.318, -13.681], [-2.713, 5.648, -13.657], [-5.523, 7.001, -13.672], [-1.961, 10.577, -13.68], [3.546, 7.768, -13.644], [0.752, 9.128, -13.612], [-3.825, 3.376, -13.428], [-0.362, 6.856, -13.459], [-6.606, 4.782, -13.381], [2.37, 5.52, -13.354], [-3.174, 8.254, -12.903], [-2.157, 3.61, -11.982], [0.21, 1.95, -11.616], [-6.822, 3.78, -11.519], [1.821, 4.432, -11.515], [2.171, 8.415, -11.313], [-1.104, 6.704, -11.148], [-0.906, 9.586, -10.953], [-4.636, 5.925, -10.963], [-4.463, 10.196, -11.46], [0.442, 2.147, -8.713], [-3.869, 10.296, -8.815], [-0.493, 6.184, -8.514], [-3.72, 6.2, -8.548], [-0.238, 10.416, -8.493], [-2.041, 2.098, -9.47], [1.902, 6.389, -9.373], [-4.184, 4.242, -7.21], [-4.163, 8.267, -7.338], [0.089, -0.003, -7.404], [0.013, 4.102, -7.219], [-0.084, 8.289, -7.181], [-6.264, 4.157, -5.892], [-6.211, 8.326, -5.909], [2.113, 8.295, -5.988], [-2.084, 4.12, -5.882], [-2.151, 8.325, -5.861], [-2.078, 10.389, -4.298], [-6.233, 6.233, -4.298], [2.078, 6.233, -4.298], [-2.078, 2.078, -4.298], [-2.078, 6.233, -4.298], [-4.156, 2.078, -2.695], [-4.156, 6.233, -2.695], [-4.156, 10.389, -2.695], [0.0, 2.078, -2.695], [0.0, 6.233, -2.695], [-4.156, 4.156, -1.348], [-4.156, 8.311, -1.348], [0.0, 0.0, -1.348], [0.0, 4.156, -1.348], [0.0, 8.311, -1.348], [-6.233, 4.156, 0.0], [-6.233, 8.311, 0.0], [2.078, 8.311, 0.0], [-2.078, 4.156, 0.0], [-2.078, 8.311, 0.0], [-2.078, 10.389, 1.603], [-6.233, 6.233, 1.603], [2.078, 6.233, 1.603], [-2.078, 2.078, 1.603], [-2.078, 6.233, 1.603], [-4.156, 2.078, 3.206], [-4.156, 6.233, 3.206], [-4.156, 10.389, 3.206], [0.0, 2.078, 3.206], [0.0, 6.233, 3.206], [-4.156, 4.156, 4.554], [-4.156, 8.311, 4.554], [0.0, 0.0, 4.554], [0.0, 4.156, 4.554], [0.0, 8.311, 4.554], [-6.232, 4.176, 5.92], [-6.234, 8.308, 5.906], [2.09, 8.328, 5.872], [-2.076, 4.124, 5.871], [-2.091, 8.347, 5.925], [-2.288, 6.196, 7.44], [2.119, 6.264, 7.459], [-2.072, 2.063, 7.504], [-6.141, 6.258, 7.55], [-1.924, 10.437, 7.574], [-0.092, 6.35, 8.849], [-4.091, 10.344, 9.052], [0.003, 1.992, 9.178], [-4.0, 2.295, 9.239], [-4.208, 5.931, 9.26], [0.108, 4.29, 10.078], [-0.064, 8.4, 10.194], [-4.134, 8.168, 10.176], [2.078, 4.087, 11.386], [-3.882, 10.963, 11.434], [-6.522, 5.43, 11.582], [-1.37, 2.039, 11.588], [-2.062, 8.762, 11.559], [-1.897, 4.725, 11.61], [1.776, 7.779, 11.707], [-4.128, 3.467, 11.846], [0.423, 2.086, 13.383], [-5.041, 4.965, 13.429], [-2.303, 3.515, 13.453], [1.147, 6.98, 13.514], [-1.652, 8.361, 13.513], [-4.382, 9.804, 13.552], [0.072, 4.724, 13.683], [-2.063, 10.937, 13.668], [-2.744, 6.168, 13.759], [0.707, 9.563, 13.779], [-5.485, 7.535, 13.833], [3.516, 8.163, 13.786], [-6.677, 5.142, 14.079], [-1.156, 2.344, 14.085], [-0.465, 7.208, 14.11], [-3.916, 3.779, 14.156], [2.315, 5.851, 14.183], [-3.276, 8.613, 14.188], [-0.972, 6.185, 15.561], [-4.443, 2.728, 15.57], [-1.677, 1.333, 15.567], [-7.197, 4.092, 15.559], [1.792, 4.811, 15.588], [-3.753, 7.582, 15.621], [0.625, 2.459, 15.916], [-2.133, 3.856, 15.916], [-4.909, 5.244, 15.931], [-1.449, 8.709, 15.931], [1.317, 7.324, 15.968], [-4.219, 10.101, 15.982], [0.148, 4.976, 16.26], [-1.924, 11.21, 16.267], [-2.612, 6.371, 16.278], [0.841, 9.83, 16.28], [3.62, 8.445, 16.277], [-5.393, 7.758, 16.314], [3.104, 7.427, 17.757], [-5.905, 6.733, 17.754], [0.331, 8.812, 17.751], [-0.362, 3.955, 17.744], [-2.431, 10.196, 17.753], [-3.125, 5.343, 17.749], [-0.834, 6.471, 18.11], [-1.523, 1.63, 18.103], [-3.601, 7.857, 18.124], [-4.292, 3.02, 18.101], [1.93, 5.09, 18.12], [-7.066, 4.399, 18.102], [1.464, 7.612, 18.471], [0.768, 2.758, 18.463], [-1.304, 8.994, 18.465], [-1.996, 4.14, 18.463], [-4.074, 10.382, 18.474], [-4.766, 5.531, 18.463], [0.952, 6.584, 19.923], [0.259, 1.738, 19.921], [-1.816, 7.975, 19.922], [-2.509, 3.122, 19.93], [-4.587, 9.362, 19.928], [-5.278, 4.51, 19.92], [-2.98, 5.643, 20.279], [0.484, 9.108, 20.279], [-5.751, 7.033, 20.279], [-2.292, 10.489, 20.275], [-0.211, 4.252, 20.285], [3.248, 7.715, 20.276], [-0.684, 6.768, 20.634], [-1.376, 1.925, 20.646], [-3.46, 8.165, 20.637], [-4.144, 3.304, 20.643], [2.088, 5.389, 20.646], [-6.921, 4.693, 20.631]]}}], "notes_on_the_results": {"notes": ["in cell 1 the two interfaces together are rich in the semiconductor's anions, as the search could choose among a face's endings and add atoms; a real contact with fewer to draw on could have another barrier", "in 1 of its 3 cells the two crystals have mixed, so the interface isn't abrupt: the barrier there is that of the mixed layer found, and not of the contact's own crystal and face, and the interface energy includes the heat of that reaction, as far as this thin cell and short search let it go", "the search could add or remove atoms at the chemical potentials given, as if from a reservoir, and the interface energy includes what that gained; had the two crystals been their only source, with pure elements left over or the alloy's proportions shifted, the same cells would give 3.20 J/m², or less if those elements reacted in turn", "along (001) this ordered alloy is a stack of pure planes, and the search tried only three of each face's four endings, so which parent compound's layer meets the contact, and a surplus of up to a plane, may come from that limit or from only a slight preference"]}, "run_times": ["structure search with the learned potential PET-MAD, 7 runs (159 to 252 atoms): 446 to 867 s each on 16 vCPUs (AMD EPYC, Intel Xeon).", "r²SCAN relaxation in our DFT code, 2 runs (249 to 252 atoms): 435 to 481 s each on 60 vCPUs (Intel Xeon).", "r²SCAN single point in our DFT code (249 atoms): 590 s on 60 vCPUs (AMD EPYC).", "r²SCAN single point in our DFT code, 2 runs (194 to 252 atoms): 130 to 278 s each on 60 vCPUs (AMD EPYC).", "r²SCAN relaxation in our DFT code (194 atoms): 648 s on 16 vCPUs (AMD EPYC)."]}